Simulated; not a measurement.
{"formula": "C11H10Cl2N4OZn", "space_group": "Fdd2", "property": "band gap under pressure", "method": {"name": "r²SCAN+rVV10, from cells of slightly less and more volume with the shape and atoms relaxed, at 0 K", "program": "dft", "known_error": "In our tests of r²SCAN on nine mostly stiff crystals without moments, the gap's dE/d ln V was on average 1.0 eV from the measured one and its dE/dP 7 meV per GPa, though a soft crystal's error per GPa can be many times that."}, "notes": ["Its molecules, chains or layers are only weakly bound to one another, so the modulus, and any slope per GPa, is rough.", "The remaining notes are on the crystal's structure and ground state.", "The gap in r²SCAN+rVV10 is typically 20 to 30% too narrow, by our tests."], "caution": "Some of these results are doubtful; see the notes after them.", "structure": {"cell": {"a": 9.725, "b": 17.949, "c": 15.838}, "sites": [["Zn", "8a", 0, 0, 0.0029], ["C", "8a", 0, 0, 0.3195], ["C", "16b", 0.0165, 0.3806, 0.0334], ["C", "16b", 0.0312, 0.1881, 0.5616], ["C", "16b", 0.0355, 0.2781, 0.1293], ["C", "16b", 0.0656, 0.1284, 0.8937], ["C", "16b", 0.1254, 0.4142, 0.0753], ["O", "8a", 0, 0, 0.3967], ["N", "16b", 0.1073, 0.4727, 0.7723], ["N", "16b", 0.1097, 0.0611, 0.9192], ["H", "16b", 0.0186, 0.3475, 0.4294], ["H", "16b", 0.0046, 0.2236, 0.1518], ["H", "16b", 0.0311, 0.0919, 0.48], ["H", "16b", 0.0897, 0.4577, 0.7112], ["H", "16b", 0.0866, 0.2182, 0.8058], ["Cl", "16b", 0.1165, 0.172, 0.3247]], "relaxed_in": "r²SCAN+rVV10", "starting_structure": "a measured one from the Crystallography Open Database"}, "values": {"gap_slope_with_pressure_meV_per_GPa": -13.2, "gap_slope_with_log_volume_eV": 0.2, "least_direct_gap_slope_with_log_volume_eV": 0.17, "hydrostatic_bulk_modulus_GPa": 14.8}, "ground_state": {"method": "r²SCAN+rVV10", "program": "dft", "energy_above_hull_meV_per_atom": 191, "band_gap_eV": 3.59, "magnetic_order": "none"}, "notes_on_the_results": {"notes": ["With 2% less and more volume (steps of 0.02 in ln V), and the shape and atoms relaxed, the pressure changes by +0.32 and −0.27 GPa, which is a bulk modulus of 14.8 GPa. Each 1% of volume changes a by 0.42%, b by 0.54% and c by 0.04%.", "The r²SCAN+rVV10 gap changes by −4 meV when squeezed and by +4 meV when stretched, so dE/d ln V is 0.20 eV and dE/dP is −13.2 meV per GPa.", "The least direct gap changes by −3 meV when squeezed and by +4 meV when stretched, so its dE/d ln V is 0.17 eV and its dE/dP is −11.8 meV per GPa.", "A slope of under 1 eV in the volume is within the method's error, so even its sign is unsure."]}, "run_times": {"this_property": ["r²SCAN+rVV10 relaxation in a fixed cell, 8 runs (58 atoms, 4×4×4 k-mesh): from 30 s (1 step) to 1.9 min (7 steps) on 16 vCPUs, summing to 8.1 min.", "r²SCAN+rVV10 single point with band energies, 3 runs (58 atoms, 16 k-points, bands at 14 k-points): 15 to 16 s each on 16 vCPUs (AMD EPYC), summing to 47 s.", "Together these used 2.4 vCPU-hours."]}}